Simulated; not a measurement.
{"formula": "BaMo2O5(SeO3)2", "space_group": "Cmc2_1", "property": "effective masses", "method": {"name": "r²SCAN without spin–orbit coupling or phonons, as the bare bands' conductivity masses, averaged over each edge's carriers at 300 K", "program": "The DFT code and BoltzTraP2 26.3.1"}, "notes": ["A carrier's mass is the harmonic mean over directions.", "The distance to the next band is the least at one k-point, among the states within 0.1 eV of the edge.", "A density-of-states mass gives the effective density of states at 300 K, and can lie under the conductivity mass where a band isn't parabolic.", "Coordinates of k are in the reciprocal axes of the conventional cell.", "The remaining notes are on the crystal's structure and ground state.", "The gap in r²SCAN is typically 20 to 30% too narrow, by our tests."], "caution": "Some of these results are doubtful; see the notes after them.", "structure": {"cell": {"a": 15.847, "b": 7.99, "c": 7.847}, "sites": [["Ba", "4a", 0, 0.2281, 0], ["Mo", "8b", 0.1082, 0.2661, 0.4886], ["Se", "8b", 0.2087, 0.0849, 0.1384], ["O", "4a", 0, 0.184, 0.4106], ["O", "8b", 0.0897, 0.2422, 0.7026], ["O", "8b", 0.0915, 0.4757, 0.4582], ["O", "8b", 0.1409, 0.2263, 0.2258], ["O", "8b", 0.1424, 0.0066, 0.9886], ["O", "8b", 0.2354, 0.2784, 0.5095]], "relaxed_in": "r²SCAN", "starting_structure": "a calculated one from the Materials Project"}, "values": {"electron_mass_mₑ": 3.6, "electron_masses_by_direction_mₑ": {"along a": 1.9, "along c": 5.8, "along b": 7.3}, "electron_density_of_states_mass_mₑ": 3.5, "effective_density_of_conduction_states_at_300_K_per_cm3": 1.6e+20, "conduction_bottom_at": "zone-boundary point k = (1, 0, 0)", "distance_to_the_next_conduction_band_eV": 0.02, "hole_mass_mₑ": 6.9, "hole_masses_by_direction_mₑ": {"along c": 3.7, "along b": 8.5, "along a": 22}, "hole_density_of_states_mass_mₑ": 6.2, "effective_density_of_valence_states_at_300_K_per_cm3": 3.9e+20, "valence_top_at": "Γ", "distance_to_the_next_valence_band_eV": 0.0}, "ground_state": {"method": "r²SCAN", "program": "dft", "energy_above_hull_meV_per_atom": 0, "magnetic_order": "none"}, "notes_on_the_results": {"on_the_method": {"known_error": "We have no test on bands as narrow as its electrons' and holes', whose masses depend strongly on the functional, and whose real carriers often hop as small polarons."}}, "run_times": {"this_property": ["r²SCAN single point with band energies, 5 runs (32 atoms, 16 k-points): from 23 s (bands at 32 k-points) to 2.1 min (bands at 320 k-points) on 16 vCPUs (AMD EPYC), summing to 6.2 min.", "BoltzTraP2, band interpolation and Boltzmann transport (32 atoms, 10 bands, 220 irreducible k-points): 5 s on 4 vCPUs (AMD EPYC).", "Together these used 99 vCPU-minutes."]}}